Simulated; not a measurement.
{"formula": "AgInS2", "space_group": "R-3m", "property": "point defect", "of": {"defect": "Er on Ag's site"}, "method": {"name": "HSE06 supercell at one k-point, with the atoms held where r²SCAN left them after a search in PBEsol, and corrected for its size, with the 4f electrons of Er held in the core, as many as Er³⁺ has", "program": "VASP 6.6.1, with our DFT code for the band gap and the permittivities, and pydefect 0.10.1 for the correction", "known_error": "This sort of defect wasn't checked systematically, but donors' levels deeper than 0.1 eV were 0.3 eV from measured ones on average, and anion vacancies' 0.5 eV; any level at which the 4f shell of Er gains or loses an electron is missing, and so is any charge that needs one."}, "notes": ["Charges from +2 to 0 were calculated, in a supercell of 48 atoms whose images lie 10.2 Å apart. There, at one mean-value k-point, away from Γ, VASP relaxed eight defect structures with PBEsol, and then, with r²SCAN, the best at each charge that the defect held. A relaxation stops, often at its first step in the second functional, once it is predicted to gain under 4 meV more in the first or 8 meV in the second, and that gain is counted. One that runs out of steps may have up to 50 meV left. The size correction (after Kumagai and Oba) uses a static permittivity of 17 to 28 by axis. Across a direct gap of only 0.43 eV that permittivity may be too large, and so the correction too small.", "Only the nearest neighbours are listed, so longer bonds may be left out.", "A shallow level's depth isn't the hybrid's own, since the model takes its mass and permittivity from the study in r²SCAN.", "The remaining notes are on the crystal's structure and ground state.", "The measured crystal that matches it was made under high pressure, and may be only metastable at normal pressure.", "A real form can lie above another if it is made at high pressure or temperature. DFT can also misrank two forms, as r²SCAN puts rutile above anatase, and hcp Co above bcc.", "r²SCAN puts Cu's and Ag's filled d levels too high, so such a compound's gap is typically 0.6 to 1.1 eV too narrow, and can close."], "caution": "Some of these results are doubtful; see the notes after them.", "values": {"host_band_gap_eV": 0.91, "stable_charges": [2, 1, 0], "further_charges_may_be_stable": true, "transition_levels": [{"charges": "+2/+1", "above_valence_band_eV": 0.87, "below_conduction_band_eV": 0.04, "kind": "shallow donor"}, {"charges": "+1/0", "above_valence_band_eV": 0.9, "below_conduction_band_eV": 0.01, "kind": "shallow donor"}]}, "structure": {"cell": {"a": 3.787, "c": 19.266}, "sites": [["Ag", "3a", 0, 0, 0], ["In", "3b", 0, 0, 0.5], ["S", "6c", 0, 0, 0.2442]], "relaxed_in": "r²SCAN", "starting_structure": "a calculated one from the Materials Project"}, "ground_state": {"method": "r²SCAN", "program": "our DFT code", "energy_above_hull_meV_per_atom": 44, "magnetic_order": "none"}, "notes_on_the_results": {"notes": ["VASP then ran HSE06 on two of the defect's structures and on the perfect cell, with the atoms held. Those are the states that were stable in r²SCAN or might become so, and the hybrid hasn't tested any other charge. The valence-band top is the perfect cell's highest level, moved by r²SCAN's step from its k-point to the true top, and the gap of 0.9 eV is HSE06's by our DFT code.", "As the Fermi level rises through the gap, the defect's charge goes from +2 to +1, then 0. (+2/+1) is shallow: no deeper state of its electron was found, and a hydrogen-like model with a calculated band mass of 0.43 free-electron masses binds it by roughly 0.04 eV. (+1/0) is shallow: no deeper state of its electron was found, and a hydrogen-like model with a calculated band mass of 0.43 free-electron masses binds it by roughly 0.01 eV. No negative state was found to be stable in the gap.", "Counting from the valence-band top, the study from r²SCAN's energies, in the same gap, has (+2/+1) shallow, about 0.04 eV from the conduction-band bottom by a hydrogen-like model; (+1/0) shallow, about 0.01 eV from the conduction-band bottom by a hydrogen-like model.", "At a charge of +2, it has 6 S at 2.74 Å, where Ag had 6 S at 2.78 Å.", "In HSE06 some of the charge is in a band at a charge of +1, so that state is left out.", "The 4f electrons of Er are held in the core, so any band edge, level or trapping that they would bring is left out. No run was made at a negative charge, since the search stops where PBEsol shows no level of the defect's own for more electrons, so such a state isn't ruled out.", "These further numbers aren't settled. A state at a charge of +1 isn't counted, since some of the charge is in a band. If it is counted, then by HSE06's own states, at +2 and +1, (+2/+1) lies 0.43 eV inside the conduction band. The energy of so spread an electron depends on the cell. At its one k-point, the perfect crystal's lowest empty level lies 0.63 eV above the conduction-band bottom, and the electron gains up to 0.14 eV by exchange with itself.", "The remaining notes are on the crystal's structure and ground state.", "The crystal lies 44 meV per atom above another structure of this formula, a measured one (COD 1509402) in space group I-42d."]}, "run_times": {"this_property": ["Our DFT code, r²SCAN single point (4 atoms, 108 k-points): 2 s on 4 vCPUs (AMD EPYC).", "Our DFT code, HSE06 single point with band energies (4 atoms, 196 k-points, bands at 2 k-points): 20 s on 16 vCPUs (AMD EPYC).", "Our DFT code, HSE06 single point (4 atoms, 196 k-points): 10 s on 16 vCPUs (AMD EPYC).", "Our DFT code, r²SCAN single point with band energies (4 atoms, 256 k-points, bands at 4 k-points): 3 s on 4 vCPUs (AMD EPYC).", "Our DFT code, r²SCAN DFPT Γ-point phonons, permittivity and Born charges with their ground state (4 atoms, 500 k-points, 2,916-point k-mesh for the density and further k-points of its own for the field's response): 32 s on 16 vCPUs (AMD EPYC).", "pydefect, finite-size charge corrections, 6 runs: 2 to 3 s each on 4 vCPUs, summing to 15 s.", "Its runs, timed or not, include those on the perfect crystal, and the semilocal search for the defect's structures."]}}